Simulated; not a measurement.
{"formula": "WO3", "space_group": "P2_1/c", "property": "relaxed structure and ground state", "method": {"name": "vdW-DF-cx", "program": "VASP 6.6.1", "in_general": "The crystal is relaxed with density functional theory in VASP, a plane-wave PAW code, using vdW-DF-cx, a nonlocal van der Waals functional, with spin. DFT starts from a learned potential's guess (PET-MAD or PET-OMat) where that lies near the starting structure, and from the starting structure too where the guess goes far. A few collinear magnetic orders are tried wherever a moment survives, and the relaxation keeps the starting symmetry unless such an order lowers it. All this is at 0 K, for perfectly ordered crystals, without zero-point energy, spin–orbit coupling or a Hubbard U. VASP gives the energies, forces and stresses, and our own optimiser moves the atoms and the cell, with the stress corrected for the finite cutoff."}, "values": {"volume_Å3_per_atom": 13.07, "density_g_per_cm3": 7.37, "formation_energy_eV_per_atom": -2.204, "band_gap_eV": 1.79, "least_direct_gap_eV": 1.79, "magnetic_order": "none"}, "structure": {"cell": {"a": 7.463, "b": 7.395, "c": 10.499, "beta": 133.81}, "sites": [["W", "4e", 0.046, 0.0145, 0.2774], ["W", "4e", 0.4881, 0.5088, 0.7195], ["O", "4e", 0.0176, 0.2459, 0.7198], ["O", "4e", 0.2098, 0.0358, 0.995], ["O", "4e", 0.2208, 0.0416, 0.5068], ["O", "4e", 0.282, 0.5425, 0.2875], ["O", "4e", 0.2921, 0.5414, 0.7883], ["O", "4e", 0.493, 0.7451, 0.2059]], "relaxed_in": "vdW-DF-cx", "starting_structure": "a measured one from the Crystallography Open Database", "before_relaxation": {"space_group": "P2_1/c", "cell": {"a": 7.306, "b": 7.54, "c": 10.527, "beta": 133.06}, "sites": [["W", "4e", 0.0269, 0.0353, 0.2807], ["W", "4e", 0.4606, 0.5269, 0.7141], ["O", "4e", 0.0219, 0.2432, 0.7318], ["O", "4e", 0.2088, 0.016, 0.9944], ["O", "4e", 0.2219, 0.0383, 0.5046], ["O", "4e", 0.2813, 0.5364, 0.2839], ["O", "4e", 0.2919, 0.535, 0.7894], ["O", "4e", 0.4992, 0.7395, 0.2152]]}}, "measured": ["Measured at an unlisted temperature: a = 7.306 Å, b = 7.540 Å, c = 10.527 Å and β = 133.06° (Loopstra and Rietveld, Acta Crystallographica B 25, 1420, 1969; COD 2106382). The relaxed volume is 1.3% smaller. In the measured cell, the relaxed fractional coordinates put every atom within 0.23 Å of its measured place."], "notes_on_the_results": {"notes": ["Relaxed WO₃: space group P2_1/c, 32 atoms in the primitive cell, 13.07 Å³ per atom, 7.37 g/cm³", "Neighbours: W1 and W2 have 6 O at 1.79 to 2.10 Å [WO₆ octahedron, uneven bonds, angles 79 to 100°]. O1 and O6 have 2 W at 1.83 to 2.00 Å (155° apart). O2, O3, O4 and O5 have 2 W (1 at 1.79 to 1.81 and 1 at 2.05 to 2.10 Å) (153 to 159° apart). The shortest W–W distance is 3.73 Å.", "DFT ends in this structure both from the starting structure and from a learned potential's guess.", "Formation energy: −2.204 eV per atom, from bcc W (space group Im-3m) and O₂ molecules.", "Magnetism: no moments survive from a start with parallel spins.", "Band gap (vdW-DF-cx): 1.79 eV, direct, at Γ."]}, "run_times": {"this_calculation": ["The learned potential PET-MAD, first guess at the structure, which DFT may not use (32 atoms): 19 s on 4 vCPUs (Intel Xeon).", "VASP, vdW-DF-cx single point, 3 runs (32 atoms): from 2.4 min (16 k-points, spin-polarised, light settings) to 3.7 min (48 k-points) on 32 vCPUs (Intel Xeon), summing to 8.8 min.", "The learned potential PET-OMat, finite-difference Hessian to precondition DFT's relaxation, 3 runs (32 atoms): 12 to 14 s each on 4 vCPUs (Intel Xeon), summing to 39 s.", "VASP, vdW-DF-cx relaxation, 3 runs (32 atoms): from 8.0 min (16 k-points, 13 steps) to 12 min (16 k-points, 16 steps) on 32 vCPUs (AMD EPYC), summing to 29 min.", "VASP, vdW-DF-cx single point with band energies (32 atoms, 3×3×3 k-mesh, bands at 51 k-points): 6.3 min on 32 vCPUs (Intel Xeon).", "Together these used 24 vCPU-hours."]}}